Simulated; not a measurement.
{"subject": "Diffusion of one Cu adatom at a close-packed step, with Ru in every second site of its edge, of Cu(100)", "series": ["Cu adatoms at a close-packed step of Cu(100), with a solute in its edge, in which the solute changes"], "substrate": "The cell has Cu₇₈Ru₂ and one adatom, in 10.08 × 11.55 Å at 84°, and is 22.9 Å high. It was cut from the fcc crystal (a = 3.564 Å in PBEsol), with close-packed rows along x, and its lowest 40 atoms are held. The slab is the vicinal (9 1 1) face, whose straight steps have no kinks and lie only four or five rows apart. The added element's arrangement is a chosen model, and wasn't compared with others, such as mixed, clustered or misfitted ones. In PBEsol the slab's moments of over 0.3 μB are of both signs. The clean slab was relaxed in each semilocal method, also from one random shake, which found nothing lower by over 0.02 eV. No other reconstruction was tried, whatever the real face does.", "method": {"PBEsol": "Plane-wave PAW in the DFT code, with a cutoff of 420 eV (the middle of a smooth one), 3 × 3 k-points centred on Γ, Gaussian smearing of 0.15 eV extrapolated to zero, and a dipole correction. Spin is collinear, with a free moment. Each site and saddle is converged to 0.03 eV/Å on DFT's own forces, and each saddle's DFT curvature along its path is negative or nearly zero, unless a doubt says otherwise. Forces had an SCF tolerance of 1e-6 eV an atom, which is looser than the default. Each energy had the default, and the program's search for lower electronic states. In a magnetic slab that search keeps the order of the slab's moments.", "r²SCAN+rVV10": "Converged in the same way at its own lattice constant (-0.1%), with a cutoff of 450 eV. Its points began at PBEsol's, and it had no search of its own for other sites or paths.", "RPBE": "Converged in the same way at its own lattice constant (+3.1%), with a cutoff of 420 eV. Its points began at PBEsol's, and it had no search of its own for other sites or paths.", "search": "The learned potential PET-MAD-S v1.6.0, corrected to this case's 80 PBEsol points, proposed the structures. From 36 unlike places it found 16 sites and traced 25 paths between sites, and 4 exchanges with one surface atom, of which DFT followed the lowest if it came within about 0.6 eV of the hops. Every energy here is DFT's, but which sites a saddle joins, and the stability of each point in other directions, rest on that corrected potential.", "left_out": "The energies have no zero-point or thermal part, and no spin–orbit coupling. The cell is neutral, and the surface has no defects but those named."}, "known_errors": ["Against 5 measured barriers along steps, r²SCAN+rVV10's median error is 35% (0.27 eV), and against 10 measured Ehrlich–Schwoebel barriers it is 0.15 eV (120% of their mean size), with 0.68 eV the worst. PBEsol's are 39% and 136%, and RPBE's 30% and 98%. Always guessing the median measured value would err by 18% and 0.05 eV (44%), so both miss our marks. It was noticed afterwards that one measured descent probably counts from a trap at the step's brink. Counted so, r²SCAN+rVV10's median error falls to 0.10 eV (85%), which still misses. Real steps have kinks, at which descent can be easier. On flat faces, mostly of metals, r²SCAN+rVV10's barriers have a median error of 26% against 87 measurements, which misses our mark of 20%.", "Against 26 measured adsorption energies of metal atoms, nearly all on metals, r²SCAN+rVV10's median error is 26% (0.53 eV; always guessing the measured median gives 15%), and it binds too strongly in 21. That misses our mark of 10%.", "A harder search from other starts, begun on another potential, was made for 7 random cases of this sort (1 slower one had not ended, and may do worse). It changed none of 27 barriers by over 0.03 eV, and 1 more had a value in only one of the searches. Rearranged structures are only met by chance, and it met one over 0.1 eV below the usual search's lowest in none of those cases.", "In 4 random cases at steps, one more layer with a finer k-mesh and more vacuum changed barriers by a mean of 0.02 eV (4% of their mean size) and at most 0.05 eV, and adsorption energies by a mean of 0.01 eV (1% or less of their mean size) and at most 0.01 eV. It changed one case's Ehrlich–Schwoebel barriers by more, from +0.09 to -0.06 eV by a hop, and from -0.07 to -0.16 by exchange. Wider terraces weren't tried. "], "meanings": "An adsorption energy is from the clean slab and the free atom, and is negative where the atom binds. The terrace's hop runs along the step, between the first and second rows behind the edge's own. A barrier for descending counts from the lowest site at the brink, or from the terrace's if the brink has none. An Ehrlich–Schwoebel barrier is the descent's saddle less that of the terrace's hop. In an exchange the adatom takes the place of an atom of the edge, and pushes it out to the step's foot. Exchange on the terrace and along the foot isn't covered, though on some (100) faces it is the terrace's easier move.", "energies_eV": {"barrier for hopping on the terrace": {"PBEsol": 0.64, "r²SCAN+rVV10": 0.632, "RPBE": 0.513}, "barrier for hopping along the step's foot": {"PBEsol": 0.337, "r²SCAN+rVV10": 0.312, "RPBE": 0.279}, "barrier for descending by a hop": {"PBEsol": 0.764, "r²SCAN+rVV10": 0.772, "RPBE": 0.571}, "Ehrlich–Schwoebel barrier, by a hop": {"PBEsol": -0.085, "r²SCAN+rVV10": 0.059, "RPBE": -0.121}, "barrier for descending by exchange": {"PBEsol": 0.453, "r²SCAN+rVV10": 0.339, "RPBE": 0.415}, "Ehrlich–Schwoebel barrier, by exchange": {"PBEsol": -0.395, "r²SCAN+rVV10": -0.373, "RPBE": -0.277}, "energy at the step's foot, from the terrace": {"PBEsol": -0.548, "r²SCAN+rVV10": -0.506, "RPBE": -0.411}, "adsorption energy at the step's foot": {"PBEsol": -3.918, "r²SCAN+rVV10": -3.921, "RPBE": -2.922}}, "agreement_between_methods": ["The barrier for hopping along the step's foot spans 0.058 eV among these 3 methods, or 19% of their mean size.", "They disagree on the sign of the Ehrlich–Schwoebel barrier, by a hop.", "The adsorption energy at the step's foot spans 0.999 eV among these 3 methods, or 28% of their mean size.", "Of descent by a hop and descent by exchange, descent by exchange is lower in PBEsol, r²SCAN+rVV10 and RPBE."], "rates_per_second": {"about": "At 25, 100, 250 and 400 °C, for crossing one copy of that saddle from the site that its barrier counts from, by transition-state theory with no tunnelling or recrossing. Every method takes PBEsol's prefactors, which treat the adatom alone, on a held slab, as a quantum harmonic oscillator. The prefactors haven't been checked against measurements, and an error of 0.1 eV in a barrier changes a rate 49-fold at 25 °C and 5.6-fold at 400 °C.", "hopping on the terrace": {"prefactor": "3.8e12, 3.7e12, 3.7e12, 3.7e12 (from vibrations of 3.8, 4.0 and 5.2 THz at the site, and 3.7 and 5.7 THz across the saddle)", "PBEsol": "5.7e1, 8.5e3, 2.6e6, 6.0e7", "r²SCAN+rVV10": "7.8e1, 1.1e4, 3.0e6, 6.9e7", "RPBE": "8.0e3, 4.4e5, 4.3e7, 5.4e8", "fastest_over_slowest": "1.4e2, 52, 17, 8.9"}, "hopping along the step's foot": {"prefactor": "3.8e12, 3.7e12, 3.7e12, 3.7e12 (from vibrations of 3.5, 4.3 and 5.2 THz at the site, and 3.7 and 5.7 THz across the saddle)", "PBEsol": "7.6e6, 1.1e8, 2.1e9, 1.1e10", "r²SCAN+rVV10": "2.0e7, 2.3e8, 3.7e9, 1.7e10", "RPBE": "7.2e7, 6.4e8, 7.6e9, 3.0e10", "fastest_over_slowest": "9.6, 6.1, 3.6, 2.7"}, "descending by a hop": {"prefactor": "3.8e12, 3.7e12, 3.7e12, 3.7e12 (from vibrations of 3.4, 3.9 and 5.5 THz at the site, and 3.3 and 5.9 THz across the saddle)", "PBEsol": "4.6e-1, 1.8e2, 1.6e5, 7.1e6", "r²SCAN+rVV10": "3.4e-1, 1.4e2, 1.4e5, 6.2e6", "RPBE": "8.4e2, 7.3e4, 1.2e7, 2.0e8", "fastest_over_slowest": "2.5e3, 5.2e2, 86, 32"}, "descending by exchange": {"prefactor": "3.8e12, 3.7e12, 3.7e12, 3.7e12 (assumed to be that for hopping on the terrace, so these rates may be tenfold off or more)", "PBEsol": "8.3e4, 2.9e6, 1.6e8, 1.5e9", "r²SCAN+rVV10": "7.0e6, 9.9e7, 2.0e9, 1.1e10", "RPBE": "3.6e5, 9.3e6, 3.8e8, 2.9e9", "fastest_over_slowest": "85, 35, 13, 7.1"}}, "sites_and_saddles_in_PBEsol": {"terrace site": {"nearest_neighbours_A": "2 Cu at 2.37, 1 Cu at 2.38, 1 Cu at 2.39", "distance_beyond_the_edge's_row_A": -3.77, "height_over_the_edge's_row_A": 1.61, "most_displaced_atom_of_the_slab": "Cu, by 0.06 Å", "adatom's_Bader_charge_e": 0.0, "adatom's_Hirshfeld_moment_muB_along_the_top_layer's": 0.0, "change_in_the_work_function_eV": -0.15, "atoms_around_the_adatom_A": "Cu 0.00 0.00 0.00; Cu -1.30 1.47 -1.33; Cu 1.28 -1.02 -1.72; Cu -1.29 -1.03 -1.72; Cu 1.28 1.53 -1.31; Cu 0.00 0.51 -3.26; Cu 2.50 0.50 -3.27; Cu -0.01 -1.98 -3.64; Cu -2.53 0.51 -3.26; Cu -0.01 2.99 -2.90"}, "saddle on the terrace": {"energy_over_the_terrace_site_eV": 0.64, "nearest_neighbours_A": "2 Cu at 2.28", "distance_beyond_the_edge's_row_A": -3.76, "height_over_the_edge's_row_A": 1.86, "most_displaced_atom_of_the_slab": "Cu, by 0.08 Å", "adatom's_Bader_charge_e": 0.03, "adatom's_Hirshfeld_moment_muB_along_the_top_layer's": 0.0, "change_in_the_work_function_eV": -0.21, "adatom's_rough_share_of_the_motion_along_the_path": 0.94, "atoms_around_the_adatom_A": "Cu 0.00 0.00 0.00; Cu 0.00 -1.01 -2.04; Cu 0.00 1.60 -1.62; Cu 2.49 1.44 -1.57; Cu -2.49 1.45 -1.57; Cu 2.49 -1.00 -1.95; Cu -2.50 -0.99 -1.94; Cu -1.26 0.53 -3.53; Cu 1.26 0.53 -3.53; Cu 0.00 -3.46 -2.37"}, "site at the brink": {"energy_over_the_terrace_site_eV": -0.209, "nearest_neighbours_A": "1 Cu at 2.39, 1 Cu at 2.42, 1 Ru at 2.43, 1 Cu at 2.43", "distance_beyond_the_edge's_row_A": -1.29, "height_over_the_edge's_row_A": 1.66, "most_displaced_atom_of_the_slab": "Cu, by 0.07 Å", "adatom's_Bader_charge_e": 0.01, "adatom's_Hirshfeld_moment_muB_along_the_top_layer's": 0.0, "change_in_the_work_function_eV": -0.14, "atoms_around_the_adatom_A": "Cu 0.00 0.00 0.00; Cu 1.26 -0.99 -1.77; Cu 1.23 1.54 -1.41; Ru -1.33 1.45 -1.42; Cu -1.31 -1.04 -1.77; Cu -0.04 0.54 -3.33; Cu -0.04 -1.95 -3.70; Cu 2.47 0.55 -3.33; Cu -0.05 3.09 -2.84"}, "saddle of the descent by a hop": {"energy_over_the_terrace_site_eV": 0.555, "nearest_neighbours_A": "1 Cu at 2.33, 1 Ru at 2.37", "distance_beyond_the_edge's_row_A": 0.76, "height_over_the_edge's_row_A": 1.82, "most_displaced_atom_of_the_slab": "Cu, by 0.05 Å", "adatom's_Bader_charge_e": 0.03, "adatom's_Hirshfeld_moment_muB_along_the_top_layer's": 0.01, "change_in_the_work_function_eV": -0.23, "adatom's_rough_share_of_the_motion_along_the_path": 0.98, "atoms_around_the_adatom_A": "Cu 0.00 0.00 0.00; Cu -1.24 -0.49 -1.91; Ru 1.33 -0.55 -1.88; Cu 0.06 1.09 -3.29; Cu -1.19 -2.96 -2.24; Cu 1.33 -2.99 -2.27; Cu 0.05 -1.45 -3.80"}, "saddle of the descent by exchange": {"energy_over_the_terrace_site_eV": 0.245, "nearest_neighbours_A": "1 Cu at 2.27, 1 Cu at 2.31, 1 Ru at 2.45, 1 Cu at 2.65", "distance_beyond_the_edge's_row_A": -0.93, "height_over_the_edge's_row_A": 1.22, "most_displaced_atom_of_the_slab": "Cu, by 1.11 Å, with its neighbours 1 Cu at 2.31, 2 Cu at 2.36, 1 Ru at 2.62, 1 Ru at 2.69 Å", "adatom's_Bader_charge_e": 0.0, "adatom's_Hirshfeld_moment_muB_along_the_top_layer's": -0.01, "change_in_the_work_function_eV": -0.01, "adatom's_rough_share_of_the_motion_along_the_path": 0.52, "atoms_around_the_adatom_A": "Cu 0.00 0.00 0.00; Cu 0.70 -1.60 -1.46; Cu 0.55 2.14 -0.65; Ru -1.92 1.13 -1.02; Cu -1.84 -1.36 -1.33; Cu -0.63 0.15 -2.87; Ru 2.90 1.04 -1.00; Cu 1.81 0.10 -2.94; Cu 3.14 -1.41 -1.40; Cu -0.74 2.70 -2.56; Cu 1.83 2.64 -2.57; Cu -0.67 -2.37 -3.32"}, "site at the step's foot": {"energy_over_the_terrace_site_eV": -0.548, "nearest_neighbours_A": "2 Cu at 2.40, 2 Cu at 2.46, 1 Ru at 2.52", "distance_beyond_the_edge's_row_A": 2.46, "height_over_the_edge's_row_A": -0.03, "most_displaced_atom_of_the_slab": "Cu, by 0.08 Å", "adatom's_Bader_charge_e": 0.01, "adatom's_Hirshfeld_moment_muB_along_the_top_layer's": 0.0, "change_in_the_work_function_eV": 0.0, "atoms_around_the_adatom_A": "Cu 0.00 0.00 0.00; Cu -1.30 -0.90 -1.81; Cu 1.29 -0.90 -1.81; Cu 1.26 1.57 -1.41; Cu -1.26 1.58 -1.40; Ru 0.00 -2.50 -0.31; Cu 0.00 0.60 -3.38; Cu 2.51 -2.42 -0.34; Cu -2.52 -2.43 -0.34"}, "saddle along the step's foot": {"energy_over_the_terrace_site_eV": -0.211, "nearest_neighbours_A": "1 Cu at 2.28, 1 Cu at 2.45, 1 Cu at 2.49, 1 Ru at 2.58", "distance_beyond_the_edge's_row_A": 2.17, "height_over_the_edge's_row_A": 0.26, "most_displaced_atom_of_the_slab": "Cu, by 0.21 Å", "adatom's_Bader_charge_e": 0.03, "adatom's_Hirshfeld_moment_muB_along_the_top_layer's": -0.01, "change_in_the_work_function_eV": -0.04, "adatom's_rough_share_of_the_motion_along_the_path": 0.85, "atoms_around_the_adatom_A": "Cu 0.00 0.00 0.00; Cu 0.17 -0.60 -2.20; Cu -1.12 -2.10 -0.57; Cu 0.17 1.87 -1.65; Ru 1.40 -2.10 -0.54; Cu -2.36 -0.54 -1.98; Cu 2.68 -0.52 -1.99; Cu -2.33 1.91 -1.67; Cu 2.68 1.93 -1.68; Cu -1.11 0.93 -3.63; Cu 0.16 -3.09 -2.48; Cu 1.43 0.94 -3.64"}}, "clean_surface": {"work_function_eV": {"PBEsol": 4.71, "r²SCAN+rVV10": 4.62, "RPBE": 4.38}, "largest_Hirshfeld_moment_of_an_atom_muB": {"PBEsol": 0.69, "r²SCAN+rVV10": 1.7, "RPBE": 1.32}}, "free_atom": {"moment_muB": {"PBEsol": 1.0, "r²SCAN+rVV10": 1.0, "RPBE": 1.0}}, "run_times": ["r²SCAN+rVV10 relaxation of a bulk metal in the DFT code (1 atoms): 8 s on 8 vCPUs (AMD EPYC).", "r²SCAN+rVV10 relaxation of a clean slab (80 atoms): 948 s on 16 vCPUs (AMD EPYC).", "PBEsol relaxation of a bulk metal in the DFT code (1 atoms): 7 s on 8 vCPUs (AMD EPYC).", "PBEsol relaxation of a clean slab, 2 runs (80 atoms): 153 to 649 s each on 16 vCPUs (AMD EPYC, Intel Xeon).", "search for sites and paths on the learned potential PET-MAD-S v1.6.0 (81 atoms): 1,023 s on 8 vCPUs (AMD EPYC).", "PBEsol single points that steer the search in the DFT code, 22 runs (81 atoms): 109 to 996 s each on 16 vCPUs (AMD EPYC, Intel Xeon).", "search for sites and paths on the learned potential PET-MAD-S v1.6.0, corrected to the DFT points so far, 7 runs (81 atoms): 206 to 825 s each on 16 vCPUs (AMD EPYC).", "PBEsol points that settle a minimum, and its search for lower states, in the DFT code, 10 runs (81 atoms): 336 to 1,086 s each on 16 vCPUs (AMD EPYC, Intel Xeon).", "PBEsol points that settle a saddle, and its search for lower states, in the DFT code, 13 runs (81 atoms): 406 to 2,073 s each on 16 vCPUs (AMD EPYC, Intel Xeon).", "PBEsol single point of a clean slab, with the search for lower states, in the DFT code (80 atoms): 758 s on 16 vCPUs (Intel Xeon).", "PBEsol states of a free atom in the DFT code (1 atoms): 11 s on 8 vCPUs (AMD EPYC).", "PBEsol single points for the adatom's vibrations in the DFT code, 6 runs (81 atoms): 367 to 1,151 s each on 16 vCPUs (AMD EPYC, Intel Xeon).", "r²SCAN+rVV10 single point of a clean slab, with the search for lower states, in the DFT code (80 atoms): 1,584 s on 16 vCPUs (Intel Xeon).", "r²SCAN+rVV10 states of a free atom in the DFT code (1 atoms): 31 s on 8 vCPUs (AMD EPYC).", "r²SCAN+rVV10 points that settle a saddle, and its search for lower states, in the DFT code, 10 runs (81 atoms): 641 to 1,396 s each on 16 vCPUs (AMD EPYC, Intel Xeon).", "r²SCAN+rVV10 points that settle a minimum, and its search for lower states, in the DFT code, 3 runs (81 atoms): 535 to 943 s each on 16 vCPUs (AMD EPYC, Intel Xeon).", "RPBE relaxation of a bulk metal in the DFT code (1 atoms): 6 s on 8 vCPUs (AMD EPYC).", "RPBE relaxation of a clean slab, 2 runs (80 atoms): 163 to 697 s each on 16 vCPUs (Intel Xeon).", "RPBE single point of a clean slab, with the search for lower states, in the DFT code (80 atoms): 943 s on 16 vCPUs (Intel Xeon).", "RPBE states of a free atom in the DFT code (1 atoms): 11 s on 8 vCPUs (AMD EPYC).", "RPBE points that settle a saddle, and its search for lower states, in the DFT code, 10 runs (81 atoms): 488 to 917 s each on 16 vCPUs (AMD EPYC, Intel Xeon).", "RPBE points that settle a minimum, and its search for lower states, in the DFT code, 3 runs (81 atoms): 479 to 704 s each on 16 vCPUs (AMD EPYC, Intel Xeon)."]}